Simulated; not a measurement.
{"formula": "Mg4Sn2Bi", "space_group": "P2_1/m", "property": "Bader charges", "method": {"name": "r²SCAN, with Bader's analysis of the density", "program": "our DFT code", "known_error": "In our tests on over 100 crystals, our DFT code's and VASP's mean charges of an element differed by 0.01 e in the median, and by about 0.3 e at most, in perchlorates, where our DFT code's match a calculation with all the electrons."}, "notes": ["Sites are numbered by element in the order of the structure's list, and are given only where an element's atoms differ by 0.05 e or more.", "A Bader charge is not an oxidation state: in a salt it's usually smaller, and in an alloy it also counts how the atoms share the space.", "Our own script averages the atoms' charges, and gives any maximum of the density on a bond between two like atoms of a non-metal or metalloid to those atoms.", "Electrons between the atoms, as in an electride, count as an atom's unless the density has a maximum there.", "The values leave out spin–orbit coupling.", "The remaining notes are on the crystal's structure and ground state.", "r²SCAN puts grey tin, the reference for Sn, about 0.1 eV per atom too far below white tin, the metal (against the real difference in Mehl et al., arXiv:2010.07168). So a metal's formation energy can be about 0.1 eV too high for each Sn atom, as our fit to measured intermetallics also finds, with a wide scatter. That changes its energy above the hull only where elemental Sn is a competing phase."], "values": {"mean_charges_e": {"Mg": 1.4, "Sn": -2.12, "Bi": -1.36}, "charges_of_unlike_sites_e": {"Mg1": 1.34, "Mg2": 1.41, "Mg3": 1.43, "Sn1": -2.87, "Sn2": -1.37}, "mean_basin_volumes_Å3": {"Mg": 8.9, "Sn": 46.3, "Bi": 45.0}}, "structure": {"cell": {"a": 5.887, "b": 6.264, "c": 9.434, "beta": 94.22}, "sites": [["Mg", "2e", 0.021, 0.25, 0.1832], ["Mg", "2e", 0.812, 0.25, 0.5335], ["Mg", "4f", 0.4409, 0.0002, 0.7251], ["Sn", "2e", 0.283, 0.25, 0.4698], ["Sn", "2e", 0.4974, 0.25, 0.0004], ["Bi", "2e", 0.9596, 0.25, 0.8494]], "relaxed_in": "r²SCAN", "starting_structure": "a calculated one from the Alexandria database"}, "ground_state": {"method": "r²SCAN", "program": "our DFT code", "energy_above_hull_meV_per_atom": 163, "magnetic_order": "none"}, "run_times": {"this_property": ["Our DFT code, r²SCAN single point with Bader charges (14 atoms, 280 k-points): 29 s on 16 vCPUs (Intel Xeon)."]}}